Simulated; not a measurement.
{"formula": "C8H6CdCl2N4", "space_group": "Cmcm", "property": "Seebeck coefficient against doping and temperature", "of": {"carriers": "holes"}, "method": {"name": "Boltzmann equation at a constant relaxation time, on HSE06's bands with spin–orbit coupling, as our own script fitted them to its levels and r²SCAN's", "program": "The DFT code and BoltzTraP2 26.3.1", "known_error": "In our only tests with gaps over 1 eV in r²SCAN, on three oxides and TiCoSb, whose gaps reach 2.2 eV, it fell short of all 14 measured coefficients, typically by a third."}, "notes": ["BoltzTraP2 interpolated the bands from 137 k-points that symmetry leaves distinct, and misses further points near the edges by about 1 meV.", "Each mass is that of one parabolic band with as many holes and the same conductivity or Seebeck coefficient.", "The values without an axis are for grains of all orientations side by side.", "While one sign of carrier conducts, the coefficient depends on how the relaxation time changes with energy, and not on its length. The second set of values has scattering in proportion to the density of states, which in doped crystals missed measurements by more, nearly always falling short, and sometimes had the wrong sign.", "Doping only moves the Fermi level in the static crystal's bands, which is crude at 10²¹ per cm³. Phonon drag and polarons are left out, and whether the crystal can be so doped or so heated isn't calculated.", "The remaining notes are on the crystal's structure and ground state.", "The gap in r²SCAN+rVV10 is typically 20 to 30% too narrow, by our tests."], "caution": "Some of these results are doubtful; see the notes after them.", "values": {"net_doping_per_cm3": [1e+18, 1e+19, 1e+20, 1e+21], "seebeck_coefficient_microvolt_per_K": {"300 K": [711, 513, 317, 129], "600 K": [769, 571, 372, 173], "900 K": [794, 596, 397, 197]}, "seebeck_coefficient_with_scattering_by_density_of_states_microvolt_per_K": {"300 K": [643, 446, 256, 106], "600 K": [740, 542, 344, 155], "900 K": [779, 581, 383, 187]}, "seebeck_coefficient_by_axis_microvolt_per_K": {"a": {"300 K": [724, 526, 327, 129], "600 K": [765, 566, 368, 165], "900 K": [788, 590, 391, 190]}, "b": {"300 K": [677, 479, 282, 94], "600 K": [747, 549, 351, 158], "900 K": [788, 590, 392, 197]}, "c": {"300 K": [718, 520, 324, 140], "600 K": [777, 579, 380, 181], "900 K": [799, 600, 402, 200]}}, "conductivity_over_relaxation_time_1e18_per_ohm_m_s": {"300 K": [0.0083, 0.083, 0.81, 7.1], "600 K": [0.0063, 0.062, 0.62, 5.7], "900 K": [0.005, 0.05, 0.49, 4.6]}, "conductivity_over_relaxation_time_by_axis_1e18_per_ohm_m_s": {"a": {"300 K": [0.0063, 0.063, 0.63, 5.8], "600 K": [0.0049, 0.049, 0.48, 4.4], "900 K": [0.0038, 0.038, 0.37, 3.4]}, "b": {"300 K": [0.0051, 0.051, 0.49, 3.5], "600 K": [0.003, 0.03, 0.3, 2.5], "900 K": [0.0022, 0.022, 0.22, 2.0]}, "c": {"300 K": [0.014, 0.13, 1.3, 12], "600 K": [0.011, 0.11, 1.1, 10], "900 K": [0.0089, 0.089, 0.88, 8.3]}}, "fermi_level_below_the_valence_band_top_eV": {"300 K": [-0.15, -0.09, -0.03, 0.04], "600 K": [-0.36, -0.24, -0.12, 0.01], "900 K": [-0.59, -0.41, -0.23, -0.03]}, "conductivity_mass_in_electron_masses": {"300 K": [3.4, 3.4, 3.5, 4.0], "600 K": [4.5, 4.5, 4.5, 5.0], "900 K": [5.7, 5.7, 5.7, 6.2]}, "seebeck_mass_in_electron_masses": {"300 K": [5.4, 5.4, 5.4, 5.0], "600 K": [4.2, 4.2, 4.2, 3.8], "900 K": [3.4, 3.4, 3.4, 3.1]}, "highest_power_factor_over_relaxation_time_1e10_W_per_m_K2_s": {"300 K": 13, "600 K": 17, "900 K": 18}, "doping_at_that_power_factor_per_cm3": {"300 K": 6e+20, "600 K": 8e+20, "900 K": 1e+21}, "seebeck_coefficient_at_that_power_factor_microvolt_per_K": {"300 K": 175, "600 K": 190, "900 K": 197}, "gap_of_these_bands_eV": 3.21}, "structure": {"cell": {"a": 11.688, "b": 11.552, "c": 7.421}, "sites": [["Cd", "4c", 0, 0.0103, 0.25], ["C", "8g", 0.063, 0.4893, 0.25], ["C", "8g", 0.1269, 0.3881, 0.25], ["C", "8g", 0.1262, 0.5929, 0.25], ["C", "8g", 0.2452, 0.3984, 0.25], ["N", "8g", 0.2015, 0, 0.25], ["N", "8g", 0.2394, 0.5982, 0.25], ["H", "8g", 0.0844, 0.6766, 0.25], ["H", "8g", 0.0894, 0.3025, 0.25], ["H", "8g", 0.2003, 0.8229, 0.25], ["Cl", "8f", 0, 0.161, 0.5091]], "relaxed_in": "r²SCAN+rVV10", "starting_structure": "a measured one from the Crystallography Open Database"}, "ground_state": {"method": "r²SCAN+rVV10", "program": "dft", "energy_above_hull_meV_per_atom": 308, "magnetic_order": "none"}, "notes_on_the_results": {"notes": ["The bands are r²SCAN's, corrected by a fit to HSE06's own levels at 59 k-points. Near the edges the fit misses a point that is left out of it by about 30 meV, on average.", "The bands have a gap of 3.21 eV, against a gap of 2.14 eV in r²SCAN with spin–orbit coupling.", "Within 0.3 eV of their top, the valence bands have maxima at a point near k = (0.02, 0.77, 0) (2 valleys), at Γ (one valley, 0.05 eV lower) and at the zone-boundary point k = (1, 0, 0.5) (one valley, 0.12 eV lower). Here k is in the reciprocal axes of the conventional cell. Near the valence band's top the fit misses one of HSE06's own levels by 99 meV, so a valley there may be only the fit's, and the holes' masses and coefficients may be well off. Valleys with a barrier of under 15 meV between them count as one.", "The highest power factor is sought among the dopings of 10¹⁷ to 10²¹ per cm³ that give the coefficient the carriers' own sign, and leave the Fermi level within 0.5 eV of the gap. At 900 K it is still rising at one of those limits."]}, "run_times": {"this_property": ["r²SCAN single point (42 atoms, 3×3×3 k-mesh): 11 s on 4 vCPUs (AMD EPYC).", "r²SCAN single point (42 atoms, 96 k-points): 16 s on 16 vCPUs (AMD EPYC).", "r²SCAN single point with band energies, 2 runs (42 atoms, 3×3×3 k-mesh): 7 s (bands at 4 k-points) and 14 s (bands at 43 k-points) on 16 vCPUs (AMD EPYC).", "r²SCAN+SOC single point with band energies, 6 runs (42 atoms, 3×3×3 k-mesh): from 26 s (bands at 5 k-points) to 80 s (bands at 48 k-points) on 16 vCPUs (Intel Xeon), summing to 4.5 min.", "Gaussian-process model of a hybrid's correction to the bands, 5 runs: 1 to 2 s each on 4 vCPUs (AMD EPYC), summing to 8 s.", "HSE06+SOC single point with band energies, 5 runs (42 atoms, 8 k-points, light settings): from 96 s (bands at 12 k-points) to 3.8 min (bands at 9 k-points) on 32 vCPUs, summing to 13 min.", "BoltzTraP2, band interpolation and Boltzmann transport (42 atoms, 15 bands, 137 irreducible k-points): 3 s on 4 vCPUs (AMD EPYC).", "BoltzTraP2, band interpolation and search for valleys (42 atoms, 15 bands, 137 irreducible k-points): 2 s on 4 vCPUs (AMD EPYC).", "Together these used 8.2 vCPU-hours."]}}